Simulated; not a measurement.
{"material": "amorphous Al₀.₆Ga₀.₄O₁.₅ on monolayer MoS₂", "family": "amorphous insulators on monolayer channels", "design": {"channel": "MoS2", "host": "Al", "guest": "Ga", "share": 0.4, "nitrogen": 0}, "what": "one cell of amorphous Al₀.₆Ga₀.₄O₁.₅", "formula": "Al30Ga20O75", "method": "Quenched from the melt with the learned potential PET-MAD, which also gave the vibrations, and relaxed with its cell in r²SCAN (our DFT code). The gap with vibrations is from one snapshot, so its difference from the gap at rest is noisy. A gap is at Γ. It passes over one filled level for every 20 anions, and up to as many empty ones that are spread over fewer than ten atoms. The optical permittivity is from r²SCAN in VASP.", "check_against_measurements": {"summary": "This method failed its check, against 20 barriers for holes by photoemission on MoS₂ and WS₂ of one or more layers. A change of insulator was 1.31 eV off (root mean square), where 0.5 was allowed and predicting no change gives 1.28. The values were 1.0 eV off, and the worst, one each of TiO₂ and ZnO, 2.5 eV. Three changes of channel on silica were 0.95 eV off, against 0.57. Six conduction edges by internal photoemission were from 0.4 eV too low to 1.4 eV too high. These figures are from before hydrogen was tethered to the anions in the melt. The channel's gap, which the barrier for electrons subtracts, is unchecked, as are the density, the permittivity and the bonds.", "properties": {}}, "caveats": ["By our own rule, a cell is partly crystallised if its cations' strongest Bragg peak is over half a perfect crystal's. Glassy ones have 0.15 to 0.4 of it, and some lie between.", "The hybrid's gaps of these glasses can miss those of real films by about 2 eV either way. Silica's is 9.9 eV against a measured 8.9 (Afanas'ev and Stesmans, 2000)."], "quench_ps": 15.0, "partly_crystallised": false, "density_g_cm3": 3.815, "optical_permittivity_zz": 2.93, "gap_ev": {"r2scan": 3.492, "hse06": 4.623, "dielectric_dependent_pbe0": 6.296, "dielectric_dependent_pbe0_with_vibrations": 6.025}, "cations": {"Al": {"anions_around": 4.5, "median_bond_angstrom": 1.802}, "Ga": {"anions_around": 4.65, "median_bond_angstrom": 1.893}}, "largest_force_left_ev_angstrom": 0.025, "structure_from_learned_potential": {"lattice_angstrom": [[11.396, 0.0, 0.0], [0.0, 11.396, 0.0], [0.0, 0.0, 11.396]], "sites_fractional": [["Al", 0.2161, 0.4497, 0.531], ["O", 0.4549, 0.1726, 0.5569], ["O", 0.1062, 0.0784, 0.916], ["O", 0.1373, 0.0532, 0.3348], ["Ga", 0.5232, 0.1214, 0.6845], ["Al", 0.7421, 0.7997, 0.1922], ["O", 0.8897, 0.1517, 0.8571], ["Ga", 0.4866, 0.254, 0.9262], ["Ga", 0.4455, 0.906, 0.325], ["Al", 0.988, 0.92, 0.588], ["Ga", 0.5375, 0.7533, 0.0646], ["O", 0.648, 0.6221, 0.5338], ["O", 0.7081, 0.959, 0.8175], ["O", 0.858, 0.4774, 0.513], ["O", 0.1173, 0.2003, 0.7195], ["Al", 0.6111, 0.5418, 0.2346], ["Al", 0.2949, 0.7433, 0.1154], ["O", 0.053, 0.6141, 0.9163], ["Al", 0.219, 0.1324, 0.8219], ["Ga", 0.7892, 0.0853, 0.7466], ["O", 0.4134, 0.7751, 0.835], ["Ga", 0.6451, 0.3387, 0.7145], ["O", 0.1043, 0.2368, 0.1526], ["O", 0.0868, 0.3662, 0.5037], ["O", 0.674, 0.3191, 0.8959], ["O", 0.495, 0.9566, 0.677], ["O", 0.8433, 0.2634, 0.1177], ["Ga", 0.9142, 0.7744, 0.3611], ["O", 0.4809, 0.5665, 0.726], ["O", 0.1963, 0.662, 0.2035], ["Ga", 0.0053, 0.2809, 0.823], ["O", 0.9083, 0.3647, 0.2954], ["O", 0.5049, 0.1067, 0.8468], ["Al", 0.1487, 0.5132, 0.1716], ["O", 0.9904, 0.637, 0.3777], ["O", 0.8046, 0.5569, 0.9584], ["O", 0.2481, 0.8154, 0.9914], ["O", 0.0235, 0.7757, 0.6289], ["O", 0.6958, 0.466, 0.3388], ["Al", 0.1898, 0.9499, 0.4408], ["Ga", 0.4606, 0.9396, 0.8396], ["O", 0.519, 0.8361, 0.4574], ["O", 0.2641, 0.4429, 0.0968], ["Ga", 0.7214, 0.9567, 0.9849], ["Al", 0.9544, 0.5039, 0.9654], ["Al", 0.4099, 0.4941, 0.1043], ["Ga", 0.4466, 0.0331, 0.0917], ["Al", 0.5296, 0.1944, 0.2409], ["Al", 0.1489, 0.6501, 0.3616], ["Ga", 0.948, 0.9325, 0.1308], ["O", 0.7522, 0.7714, 0.3509], ["O", 0.5182, 0.9175, 0.9994], ["O", 0.4938, 0.1893, 0.0846], ["O", 0.9282, 0.3202, 0.6825], ["O", 0.9071, 0.0629, 0.2308], ["O", 0.6826, 0.4424, 0.1337], ["Al", 0.1437, 0.5324, 0.7973], ["O", 0.0839, 0.8648, 0.8436], ["O", 0.6847, 0.2096, 0.2589], ["Al", 0.7669, 0.1079, 0.1718], ["Al", 0.1922, 0.9581, 0.9859], ["O", 0.464, 0.5218, 0.2387], ["O", 0.3432, 0.9605, 0.4385], ["O", 0.7071, 0.7917, 0.0157], ["O", 0.7174, 0.9529, 0.1658], ["Al", 0.8012, 0.2431, 0.9625], ["Al", 0.7691, 0.839, 0.733], ["O", 0.4025, 0.6471, 0.0425], ["Al", 0.7422, 0.6861, 0.9025], ["Al", 0.1718, 0.7331, 0.5852], ["O", 0.945, 0.9142, 0.4345], ["O", 0.483, 0.4102, 0.9962], ["O", 0.6269, 0.6908, 0.1891], ["O", 0.9037, 0.3589, 0.9254], ["Ga", 0.6688, 0.7801, 0.4859], ["O", 0.2188, 0.4457, 0.6861], ["Ga", 0.655, 0.4641, 0.9769], ["O", 0.3111, 0.5183, 0.8673], ["Al", 0.4356, 0.6227, 0.8719], ["Al", 0.6235, 0.6022, 0.6855], ["O", 0.722, 0.1168, 0.0195], ["Ga", 0.1627, 0.0952, 0.1802], ["Ga", 0.3816, 0.4373, 0.701], ["O", 0.2924, 0.8249, 0.631], ["O", 0.8661, 0.7563, 0.824], ["Al", 0.8865, 0.4683, 0.6651], ["O", 0.9016, 0.7933, 0.1941], ["Al", 0.0154, 0.7171, 0.7889], ["Al", 0.7041, 0.481, 0.4884], ["O", 0.9941, 0.5555, 0.7219], ["Al", 0.4745, 0.3052, 0.4842], ["O", 0.288, 0.0479, 0.0825], ["Al", 0.9821, 0.3216, 0.1627], ["O", 0.4958, 0.0385, 0.2493], ["O", 0.0159, 0.466, 0.1072], ["O", 0.2934, 0.9877, 0.8398], ["O", 0.2013, 0.601, 0.5038], ["Al", 0.4116, 0.8937, 0.5641], ["O", 0.8925, 0.9511, 0.9819], ["O", 0.4078, 0.82, 0.1938], ["Al", 0.986, 0.99, 0.862], ["O", 0.7305, 0.4836, 0.7113], ["O", 0.6655, 0.7246, 0.7638], ["O", 0.1665, 0.7962, 0.422], ["O", 0.7627, 0.8587, 0.5843], ["Ga", 0.2571, 0.3819, 0.9464], ["O", 0.3096, 0.2399, 0.8957], ["O", 0.6086, 0.3737, 0.5487], ["O", 0.1794, 0.679, 0.744], ["Al", 0.0319, 0.2457, 0.5875], ["O", 0.3667, 0.4063, 0.5338], ["O", 0.1349, 0.4868, 0.3219], ["Al", 0.7583, 0.3511, 0.2394], ["O", 0.4648, 0.2852, 0.336], ["O", 0.5882, 0.6131, 0.9363], ["O", 0.945, 0.1597, 0.4981], ["O", 0.1187, 0.9954, 0.5664], ["Ga", 0.9767, 0.0669, 0.378], ["O", 0.9125, 0.9791, 0.7153], ["Ga", 0.9845, 0.4621, 0.4021], ["Ga", 0.2512, 0.8142, 0.8074], ["O", 0.6823, 0.1802, 0.6811], ["O", 0.1105, 0.3956, 0.8835], ["O", 0.1021, 0.9535, 0.1177], ["O", 0.4875, 0.3262, 0.7615]]}, "structure_after_r2scan": {"lattice_angstrom": [[11.512, 0.047, -0.033], [0.047, 11.069, -0.045], [-0.033, -0.045, 11.627]], "sites_fractional": [["Al", 0.2185, 0.4428, 0.5348], ["O", 0.4593, 0.1647, 0.5624], ["O", 0.1069, 0.0792, 0.9202], ["O", 0.1312, 0.0556, 0.3341], ["Ga", 0.5236, 0.1243, 0.6949], ["Al", 0.7375, 0.8063, 0.198], ["O", 0.8954, 0.1483, 0.8575], ["Ga", 0.4818, 0.2418, 0.9412], ["Ga", 0.4356, 0.9096, 0.3381], ["Al", 0.986, 0.9252, 0.583], ["Ga", 0.5507, 0.7442, 0.0438], ["O", 0.6472, 0.6221, 0.5347], ["O", 0.7154, 0.9615, 0.816], ["O", 0.8571, 0.4713, 0.5116], ["O", 0.1209, 0.1933, 0.7216], ["Al", 0.6086, 0.5492, 0.2367], ["Al", 0.295, 0.7471, 0.118], ["O", 0.0508, 0.615, 0.9051], ["Al", 0.2185, 0.1317, 0.8272], ["Ga", 0.7944, 0.0891, 0.7445], ["O", 0.4069, 0.7715, 0.8334], ["Ga", 0.6457, 0.3407, 0.7198], ["O", 0.1029, 0.243, 0.1552], ["O", 0.0904, 0.3581, 0.5056], ["O", 0.6823, 0.324, 0.8938], ["O", 0.4916, 0.9545, 0.6865], ["O", 0.8433, 0.273, 0.1125], ["Ga", 0.9071, 0.7728, 0.3625], ["O", 0.4848, 0.5597, 0.7273], ["O", 0.1986, 0.6627, 0.2069], ["Ga", 0.0093, 0.279, 0.8193], ["O", 0.9071, 0.3698, 0.2915], ["O", 0.5103, 0.102, 0.8544], ["Al", 0.1507, 0.5111, 0.1733], ["O", 0.99, 0.6363, 0.3812], ["O", 0.8056, 0.5581, 0.9581], ["O", 0.2437, 0.8132, 0.9926], ["O", 0.0258, 0.7783, 0.6226], ["O", 0.6943, 0.4713, 0.3387], ["Al", 0.1859, 0.9581, 0.4431], ["Ga", 0.4569, 0.9371, 0.8458], ["O", 0.5104, 0.837, 0.4655], ["O", 0.2663, 0.4442, 0.096], ["Ga", 0.7318, 0.9574, 0.9792], ["Al", 0.9561, 0.5087, 0.9643], ["Al", 0.4115, 0.4944, 0.1056], ["Ga", 0.4397, 0.0114, 0.1123], ["Al", 0.5339, 0.191, 0.2435], ["Al", 0.1479, 0.6495, 0.3629], ["Ga", 0.9497, 0.9285, 0.1289], ["O", 0.7447, 0.773, 0.3523], ["O", 0.5087, 0.9067, 0.0032], ["O", 0.4946, 0.1743, 0.0924], ["O", 0.932, 0.3092, 0.6798], ["O", 0.9065, 0.0651, 0.2247], ["O", 0.683, 0.4534, 0.1349], ["Al", 0.1437, 0.5281, 0.7924], ["O", 0.0824, 0.8636, 0.8341], ["O", 0.6874, 0.2139, 0.2524], ["Al", 0.7688, 0.1131, 0.164], ["Al", 0.1944, 0.9621, 0.9939], ["O", 0.4645, 0.5229, 0.2381], ["O", 0.337, 0.9718, 0.4486], ["O", 0.7114, 0.7912, 0.0042], ["O", 0.7171, 0.9574, 0.1581], ["Al", 0.8083, 0.247, 0.9589], ["Al", 0.7673, 0.8401, 0.727], ["O", 0.4054, 0.6501, 0.0471], ["Al", 0.7495, 0.6865, 0.8926], ["Al", 0.1731, 0.7335, 0.5838], ["O", 0.9401, 0.9164, 0.4333], ["O", 0.4854, 0.4044, 0.001], ["O", 0.6214, 0.7008, 0.1839], ["O", 0.9116, 0.3605, 0.9213], ["Ga", 0.6621, 0.7838, 0.4861], ["O", 0.2239, 0.4393, 0.6864], ["Ga", 0.6569, 0.4642, 0.9801], ["O", 0.3121, 0.5179, 0.8673], ["Al", 0.4337, 0.6184, 0.8685], ["Al", 0.6234, 0.6006, 0.6825], ["O", 0.7296, 0.1205, 0.0139], ["Ga", 0.1608, 0.0975, 0.1843], ["Ga", 0.3846, 0.4283, 0.6993], ["O", 0.2859, 0.8335, 0.633], ["O", 0.867, 0.7531, 0.8102], ["Al", 0.8883, 0.4611, 0.6601], ["O", 0.8946, 0.793, 0.1987], ["Al", 0.0161, 0.7162, 0.7777], ["Al", 0.704, 0.4773, 0.4867], ["O", 0.9979, 0.5497, 0.7124], ["Al", 0.4789, 0.2986, 0.4876], ["O", 0.2863, 0.0547, 0.0883], ["Al", 0.9801, 0.328, 0.1612], ["O", 0.5028, 0.0335, 0.2615], ["O", 0.0181, 0.4733, 0.1039], ["O", 0.2929, 0.9874, 0.8458], ["O", 0.2006, 0.5971, 0.5026], ["Al", 0.4063, 0.903, 0.5714], ["O", 0.8994, 0.945, 0.9805], ["O", 0.3815, 0.846, 0.2023], ["Al", 0.9873, 0.9907, 0.8609], ["O", 0.7352, 0.4839, 0.7092], ["O", 0.6646, 0.7249, 0.7625], ["O", 0.166, 0.7996, 0.4263], ["O", 0.757, 0.863, 0.5823], ["Ga", 0.2581, 0.3836, 0.9477], ["O", 0.3126, 0.237, 0.8998], ["O", 0.6089, 0.373, 0.5513], ["O", 0.1794, 0.6763, 0.7382], ["Al", 0.0363, 0.2289, 0.5849], ["O", 0.3684, 0.4004, 0.5353], ["O", 0.1317, 0.483, 0.3192], ["Al", 0.7589, 0.3583, 0.2368], ["O", 0.4726, 0.2817, 0.3422], ["O", 0.585, 0.6121, 0.933], ["O", 0.9352, 0.1676, 0.4889], ["O", 0.1079, 0.0156, 0.5593], ["Ga", 0.9701, 0.071, 0.3721], ["O", 0.9151, 0.9814, 0.7107], ["Ga", 0.9866, 0.4564, 0.4047], ["Ga", 0.2462, 0.8147, 0.8078], ["O", 0.6825, 0.1802, 0.6841], ["O", 0.1162, 0.3922, 0.8799], ["O", 0.102, 0.9525, 0.1197], ["O", 0.4901, 0.3169, 0.7622]]}, "run_times": ["r²SCAN and HSE06 on the channel in our DFT code, 2 runs (3 to 12 atoms): 8 to 30 s each on 16 vCPUs (AMD EPYC, Intel Xeon).", "melt, quench and vibrations of the glass with PET-MAD, 6 runs (125 atoms): 2,132 to 4,314 s each on 4 vCPUs (AMD EPYC).", "r²SCAN relaxation of the glass in our DFT code, 6 runs (125 atoms): 94 to 353 s each on 16 vCPUs (AMD EPYC, Intel Xeon).", "levels of the glass in our DFT code, once with HSE06 and twice with dielectric-dependent PBE0, 6 runs (125 atoms): 272 to 484 s each on 16 vCPUs (AMD EPYC, Intel Xeon).", "melt and quench of the film with PET-MAD, 16 runs (147 atoms): 997 to 3,388 s each on 4 vCPUs (AMD EPYC, Intel Xeon).", "relaxation of the sheet on the film with PET-MAD and D3, 16 runs (183 atoms): 475 to 765 s each on 4 vCPUs (AMD EPYC).", "r²SCAN+rVV10 relaxation of the stack in our DFT code, 16 runs (183 atoms): 52 to 253 s each on 16 vCPUs (AMD EPYC, Intel Xeon)."]}